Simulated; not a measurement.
{"formula": "Nb6CuGa", "space_group": "Pm-3", "property": "electric field gradients and quadrupole couplings", "method": {"name": "r²SCAN", "program": "dft", "known_error": "In our tests on 74 crystals, 83 quadrupole couplings of various elements lay typically 10% from the measured ones, and within 25% four times in five, though small ones can be far off."}, "notes": ["The gradients are for atoms at rest. Vzz is the tensor's principal value of largest size. A coupling is the size of eQVzz/h, for the isotope's tabulated quadrupole moment Q (Stone, IAEA, INDC(NDS)-0833, 2021)."], "structure": {"cell": {"a": 5.132}, "sites": [["Nb", "6f", 0.2462, 0, 0.5], ["Cu", "1a", 0, 0, 0], ["Ga", "1b", 0.5, 0.5, 0.5]], "relaxed_in": "r²SCAN", "starting_structure": "a calculated one from the Alexandria database"}, "values": {"sites": {"Nb": {"Vzz_1e21_V_per_m2": 13.2, "asymmetry": 0.16, "Vzz_axis": "along ⟨100⟩ (towards a neighbouring Nb)", "isotope": "93Nb", "quadrupole_coupling_size_MHz": 102, "highest_NQR_line_MHz": 17.0}, "Cu": {"Vzz_1e21_V_per_m2": 0.0}, "Ga": {"Vzz_1e21_V_per_m2": 0.0}}}, "ground_state": {"method": "r²SCAN", "program": "dft", "energy_above_hull_meV_per_atom": 71, "magnetic_order": "none"}, "notes_on_the_results": {"notes": ["By Löwdin's projections, Nb's d orbitals hold 4.39 electrons, and dxy + dx²−y² − (dxz + dyz)/2 − dz² is −0.18, with z along the axis of Vzz. These counts move charge from anions to cations, so they compare only between sites with like neighbours, and to about 0.03 electron. A positive imbalance makes Vzz more positive, but uneven p orbitals, which aren't counted, often outweigh it."]}, "run_times": {"this_property": ["r²SCAN single point with electric field gradients (8 atoms, 2,916 k-points): 10 s on 16 vCPUs (AMD EPYC).", "r²SCAN single point with electric field gradients (8 atoms, 1,372 k-points): 19 s on 4 vCPUs (AMD EPYC).", "r²SCAN single point (8 atoms, 686 k-points): 17 s on 4 vCPUs (AMD EPYC).", "Together these used 5.1 vCPU-minutes."]}}